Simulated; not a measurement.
{"reaction": "MnCp(CO)2(py) → MnCp(CO)2 + pyridine", "what": "Loss of py from dicarbonyl(cyclopentadienyl)(pyridine)manganese as a neutral molecule, in the gas", "ligands": {"Cp": "cyclopentadienyl", "CO": "carbonyl", "py": "pyridine"}, "about": "Each species is calculated as one uncharged molecule in vacuum, in its lowest form found, whatever its form in a real solid, liquid or vapour. Molecules are chosen to fill series, and some have never been made.", "series": ["Loss of L from MnCp(CO)2L as a neutral molecule, in the gas"], "method": {"program": "The DFT code, in Gaussian basis sets, with all electrons and scalar relativity (X2C).", "structures": "Shapes, conformers and spins were searched with the learned potential OrbMol-v2. The lowest few of each spin were then relaxed in PBE0-D3(BJ), which also gave the harmonic vibrations. That used x2c-TZVPPall on C and H, and the energies' basis on other atoms.", "energies": "Single points on those structures, each with a search for lower electronic states, in x2c-TZVPPall (quadruple zeta from K on) with added diffuse functions, and with no counterpoise correction. Open shells are unrestricted, and so is a singlet where that lowers it. Each species has the spin that is lowest in ωB97M-V, which is the main method. ωB97M(2) is a double hybrid. Its second-order term can fail badly for a partly filled d shell, above all in the first row.", "CCSD(T)": "On restricted Hartree–Fock orbitals, in x2c-TZVPPall, plus MP2's change on going to x2c-QZVPPall with added diffuse functions. Hf to Hg instead have cc-pwCVTZ-PP and cc-pwCVQZ-PP, with core potentials. The valence is correlated, with any shells just under it, and the rest is frozen. It isn't extrapolated to a complete basis.", "thermal_terms": "An ideal gas at 1 bar, of rigid rotors with PBE0-D3(BJ)'s unscaled harmonic vibrations. The entropy of modes under about 100 cm⁻¹ is damped by Grimme's formula. Only one conformer counts, so entropies and free energies of floppy molecules are rough. All the methods share these terms, and the spin–orbit shift.", "charges_and_bond_orders": "Intrinsic charges and spin populations come from the DFT code's own form of intrinsic atomic orbitals, and bond orders are Wiberg–Mayer indices in similar orbitals.", "spin_orbit_coupling": "Only degenerate radicals' first-order lowering is counted, from their PBE0 orbitals, or for a free atom from the DFT code's built-in PBE atom."}, "check_against_measurements": "On 25 measured binding enthalpies of neutral ligands (mostly CO on transition metals, and amines and ethers on group 13), ωB97M-V is off by a mean of 13 kJ/mol (12%), and misses the marks that were set beforehand. Its changes between like molecules are 52% off, and 23 of the 27 clear ones have the right sign. The other methods' mean errors are PBE0-D3(BJ) 14% (a miss), r²SCAN-D4 17% (a miss), ωB97M(2) 27% (a miss), CCSD(T) 9.9% on 18. CCSD(T)'s leaves out 2 cases with a free Cu atom or opposed spins, withheld by a rule made after this check showed that such values can be far off.", "check_of_the_search": "Of 139 random reactions that were searched again, with 2.5 times the effort and other random starts, 0 of 263 species and 2 of 32 saddles came out over 4 kJ/mol lower. The largest fall in a barrier was 41 kJ/mol (13%). The reaction enthalpies moved by a mean of 0.1 kJ/mol (0.04%). That leaves out 1 whose repeat hadn't ended.", "doubts": ["Some of these results are doubtful; see the notes after them."], "products_less_reactants": {"enthalpy_at_298_K_kJ_per_mol": {"ωB97M-V": 117.6, "PBE0-D3(BJ)": 113.6, "r²SCAN-D4": 145.3, "ωB97M(2)": 219.4, "CCSD(T)": 161.3}, "agreement": "The 5 values agree on its sign. They span 106 kJ/mol, or 90% of ωB97M-V's.", "its_parts_kJ_per_mol": {"ωB97M-V electronic energy": 127.2, "spin–orbit shift": 0.0, "PBE0-D3(BJ) zero-point energy": -10.7, "heating to 298 K": 1.1}, "PBE0-D3(BJ)_entropy_at_298_K_J_per_mol_K": 203, "ωB97M-V_Gibbs_energy_at_1_bar_kJ_per_mol": {"298 K": 57, "500 K": 14, "700 K": -28}, "D3(BJ)_dispersion's_part_of_PBE0's_value_kJ_per_mol": 23.4}, "the_broken_bond_in_PBE0-D3(BJ)": {"ligand": "py", "distances_Å": {"Mn–N": 2.018}, "bond_order": 0.4, "relaxed_force_constant_N_per_m": 151, "ligand's_intrinsic_charge_e": 0.17, "ligand's_Bader_charge_e": 0.07, "electronic_energy_to_part_the_unrelaxed_fragments_kJ_per_mol": 168, "their_relaxation_afterwards_kJ_per_mol": {"the rest": -44, "the ligand": -1}}, "ceilings_on_the_rate": {"method": "A rough ceiling, as no path was searched: the equilibrium constant, times the rate at which the two products would rejoin if every collision of hard spheres 5 Å across did so, and at most kT/h. A barrier to rejoining, a change of spin or the need to line up makes the real rate lower, perhaps by powers of ten. It's the forward rate alone, in the high-pressure limit, so a small molecule at a reactor's pressure can be far slower, and a surface far faster. The rates aren't checked against measurements, and an error of 10 kJ/mol changes one 8-fold at 300 °C. The methods share their entropies, whose error can be tenfold too, and isn't in the spread.", "200 °C": {"log10_of_the_rate_per_s": {"ωB97M-V": 7.5, "PBE0-D3(BJ)": 7.9, "r²SCAN-D4": 4.4, "ωB97M(2)": -3.7, "CCSD(T)": 2.7}, "spread_across_methods_in_powers_of_ten": 11.7, "in_ωB97M-V": {"set_by": "the products' parting", "ΔH_kJ_per_mol": 116, "log10_of_the_prefactor_of_exp(−ΔH/RT)_per_s": 20.3}}, "300 °C": {"log10_of_the_rate_per_s": {"ωB97M-V": 9.8, "PBE0-D3(BJ)": 10.1, "r²SCAN-D4": 7.3, "ωB97M(2)": 0.5, "CCSD(T)": 5.8}, "spread_across_methods_in_powers_of_ten": 9.6, "in_ωB97M-V": {"set_by": "the products' parting", "ΔH_kJ_per_mol": 115, "log10_of_the_prefactor_of_exp(−ΔH/RT)_per_s": 20.2}}, "400 °C": {"log10_of_the_rate_per_s": {"ωB97M-V": 11.4, "PBE0-D3(BJ)": 11.7, "r²SCAN-D4": 9.2, "ωB97M(2)": 3.5, "CCSD(T)": 8.0}, "spread_across_methods_in_powers_of_ten": 8.2, "in_ωB97M-V": {"set_by": "the products' parting", "ΔH_kJ_per_mol": 113, "log10_of_the_prefactor_of_exp(−ΔH/RT)_per_s": 20.2}}}, "species": [{"species": "MnCp(CO)2(py)", "name": "dicarbonyl(cyclopentadienyl)(pyridine)manganese", "formula": "C12H10MnNO2", "spin": "singlet", "spins_tried": ["singlet", "triplet", "quintet"], "starts_relaxed": {"by the learned potential": 74, "by DFT, until clearly higher": 6}, "in_PBE0-D3(BJ)": {"bonds_to_the_centre": [{"ligand": "Cp", "count": 1, "binds": "by 5 of its 5 possible donor atoms", "distances_Å": {"Mn–C": [2.106, 2.111, 2.145, 2.151, 2.162]}, "sum_of_those_bonds'_orders": 1.28, "ligand's_intrinsic_charge_e": -0.4}, {"ligand": "CO", "count": 2, "distances_Å": {"Mn–C": 1.761}, "bond_order": 1.12, "relaxed_force_constant_N_per_m": 338, "ligand's_intrinsic_charge_e": -0.19}, {"ligand": "py", "count": 1, "distances_Å": {"Mn–N": 2.018}, "bond_order": 0.4, "relaxed_force_constant_N_per_m": 151, "ligand's_intrinsic_charge_e": 0.17}], "angles_degrees": {"C–Mn–C": [92], "C–Mn–Cp": [123, 124], "C–Mn–N": [94, 95], "Cp–Mn–N": [121]}, "centre's_charge_e": {"intrinsic": 0.61, "Bader": 0.98}, "dipole_moment_D": 5.73, "highest_filled_level_eV": -5.56, "orbital_gap_eV": 3.91, "zero_point_energy_kJ_per_mol": 510.8, "entropy_at_298_K_J_per_mol_K": 490, "strongest_harmonic_infrared_bands_[cm⁻¹,km/mol]": [[616, 61], [693, 53], [715, 42], [1997, 1028], [2050, 991]], "atoms_Å": "Mn 0.000 0.000 0.000; C 1.609 -0.841 -1.076; C 2.093 0.140 -0.185; C 1.792 -0.276 1.146; C 1.124 -1.518 1.053; C 1.004 -1.878 -0.304; H 1.691 -0.815 -2.151; H 2.606 1.047 -0.463; H 2.052 0.246 2.053; H 0.724 -2.077 1.885; H 0.552 -2.778 -0.689; C -0.130 1.756 0.016; O -0.156 2.909 0.003; C -1.070 -0.120 -1.394; O -1.716 -0.214 -2.345; C -2.387 -1.231 1.215; C -3.349 -1.505 2.168; C -3.378 -0.756 3.332; C -2.432 0.243 3.488; C -1.504 0.453 2.487; N -1.467 -0.269 1.360; H -2.338 -1.793 0.292; H -4.065 -2.295 1.988; H -4.122 -0.942 4.096; H -2.408 0.865 4.373; H -0.755 1.228 2.572"}}, {"species": "MnCp(CO)2", "name": "dicarbonyl(cyclopentadienyl)manganese", "formula": "C7H5MnO2", "spin": "triplet", "⟨S²⟩_in_ωB97M-V": 2.038, "spins_tried": ["singlet", "triplet", "quintet"], "electronic_energies_of_other_low_spins_over_this_one_kJ_per_mol": {"broken-symmetry singlet (a mixture of spins, with ⟨S²⟩ = 0.27 in ωB97M-V)": {"ωB97M-V": 22.6, "PBE0-D3(BJ)": 28.7, "r²SCAN-D4": 14.8, "ωB97M(2)": -17.4}}, "starts_relaxed": {"by the learned potential": 78, "by DFT, until clearly higher": 3}, "in_PBE0-D3(BJ)": {"bonds_to_the_centre": [{"ligand": "Cp", "count": 1, "binds": "by 5 of its 5 possible donor atoms", "distances_Å": {"Mn–C": [2.129, 2.13, 2.175, 2.175, 2.177]}, "sum_of_those_bonds'_orders": 1.15, "ligand's_intrinsic_charge_e": -0.43}, {"ligand": "CO", "count": 1, "distances_Å": {"Mn–C": 1.814}, "bond_order": 0.99, "relaxed_force_constant_N_per_m": 247, "ligand's_intrinsic_charge_e": -0.15}, {"ligand": "CO", "count": 1, "distances_Å": {"Mn–C": 1.826}, "bond_order": 0.97, "relaxed_force_constant_N_per_m": 238, "ligand's_intrinsic_charge_e": -0.15}], "angles_degrees": {"C–Mn–C": [102], "C–Mn–Cp": [128, 129]}, "centre's_charge_e": {"intrinsic": 0.73, "Bader": 0.96}, "centre's_intrinsic_spin_population": 1.99, "dipole_moment_D": 2.12, "highest_filled_level_eV": -5.94, "orbital_gap_eV": 3.37, "zero_point_energy_kJ_per_mol": 265.8, "entropy_at_298_K_J_per_mol_K": 411, "strongest_harmonic_infrared_bands_[cm⁻¹,km/mol]": [[560, 95], [634, 60], [828, 60], [2018, 1912], [2112, 825]], "atoms_Å": "Mn 0.000 0.000 0.000; C -0.687 -1.581 1.326; C 0.251 -2.077 0.394; C 1.490 -1.394 0.613; C 1.300 -0.486 1.677; C -0.050 -0.577 2.096; H -1.722 -1.875 1.408; H 0.080 -2.856 -0.333; H 2.410 -1.571 0.079; H 2.036 0.197 2.072; H -0.509 0.004 2.881; C 0.334 -0.009 -1.783; O 0.580 -0.080 -2.898; C -0.917 1.564 0.215; O -1.496 2.531 0.409"}}, {"species": "pyridine", "name": "pyridine", "formula": "C5H5N", "smiles": "c1ccncc1", "spin": "singlet"}], "notes_on_the_results": {"doubts": ["ωB97M-V's reaction energy is 44 kJ/mol below CCSD(T)'s 171 (both electronic), so the main value is unsure.", "The reaction energy by ωB97M(2) lies 74 kJ/mol outside the range of ωB97M-V, PBE0-D3(BJ) and r²SCAN-D4. Either side may be wrong, as where one determinant describes a species badly.", "The methods disagree on the spin of MnCp(CO)2: the broken-symmetry singlet (a mixture of spins, with ⟨S²⟩ = 0.27 in ωB97M-V) is lower in ωB97M(2). Every value is for the triplet."]}, "run_times": ["search over shapes, conformers and spins, with the learned potential OrbMol-v2, 3 runs (11 to 26 atoms): 12 to 308 s each on 4 vCPUs (AMD EPYC, Intel Xeon).", "PBE0-D3(BJ) relaxations and vibrations, in the DFT code (26 atoms): 4,397 s on 16 vCPUs (Intel Xeon).", "single points in four functionals, with PBE0's charges and bond orders, in the DFT code (26 atoms): 796 s on 16 vCPUs (AMD EPYC).", "PBE0-D3(BJ) relaxations and vibrations, in the DFT code (15 atoms): 1,215 s on 8 vCPUs (AMD EPYC).", "single points in four functionals, with PBE0's charges and bond orders, in the DFT code, 2 runs (15 atoms): 337 to 464 s each on 8 vCPUs (AMD EPYC).", "PBE0-D3(BJ) relaxations and vibrations, in the DFT code (11 atoms): 23 s on 4 vCPUs (AMD EPYC).", "single points in four functionals, with PBE0's charges and bond orders, in the DFT code (11 atoms): 44 s on 4 vCPUs (AMD EPYC).", "CCSD(T) in a triple-zeta basis, and MP2 in a quadruple-zeta one, in the DFT code, 2 runs (15 to 26 atoms): 107 to 142 s each on one H200.", "CCSD(T) in a triple-zeta basis, and MP2 in a quadruple-zeta one, in the DFT code (11 atoms): 17 s on 16 vCPUs (AMD EPYC).", "PBE0-D3(BJ) single points of the two unrelaxed fragments, in the DFT code (15 atoms): 26 s on 8 vCPUs (AMD EPYC)."]}